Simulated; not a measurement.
{"formula": "Ca4GdO(BO3)3", "space_group": "Cm", "property": "the elastic constants, and the bulk, shear and Young's moduli", "method": {"name": "small strains, starting from the crystal as relaxed in optB88-vdW", "program": "VASP 6.6.1", "run_in": "optB88-vdW", "as_run": ["VASP strained the relaxed crystal, in optB88-vdW."], "in_general": "The cell is strained slightly along each independent direction, its atoms are relaxed, and the elastic constants are read from the stresses, in the ground state's own method and magnetic order. The moduli are Hill's means for a dense polycrystal at 0 K. They say how a perfect crystal gives at first, and nothing of when it yields or breaks. Our DFT code, VASP or ABINIT gives the forces and stresses, and our own scripts fit the constants to them. Outside our DFT code they also relax the atoms, and they correct VASP's stress for its cutoff."}, "notes": ["VASP strained the relaxed crystal, in optB88-vdW."], "values": {"bulk_modulus_in_GPa": 105, "shear_modulus_in_GPa": 42, "Young's_modulus_in_GPa": 111}, "structure": {"cell": {"a": 8.088, "b": 16.057, "c": 3.55, "beta": 101.14}, "sites": [["Ca", "4b", 0, 0.1127, 0], ["Ca", "4b", 0.123, 0.3173, 0.3283], ["Gd", "2a", 0.3594, 0, 0.6721], ["B", "2a", 0.7341, 0, 0.3731], ["B", "4b", 0.3094, 0.1946, 0.7549], ["O", "2a", 0.1842, 0, 0.0915], ["O", "2a", 0.5593, 0, 0.2738], ["O", "4b", 0.1514, 0.1722, 0.5567], ["O", "4b", 0.32, 0.4251, 0.4222], ["O", "4b", 0.3282, 0.2692, 0.9516], ["O", "4b", 0.4477, 0.1429, 0.7521]], "relaxed_in": "optB88-vdW", "starting_structure": "a measured one from the Crystallography Open Database"}, "notes_on_the_results": {"notes": ["Elastic constants in GPa (atoms relaxed under strains of about 1%, x along a and y in the plane of a and b): C₁₁ = 169, C₁₂ = 67.5, C₁₃ = 83.1, C₂₂ = 174, C₂₃ = 68.3, C₃₃ = 162, C₄₄ = 27.6, C₅₅ = 43.6, C₆₆ = 51.1, C₁₅ = 2.9, C₂₅ = −0.2, C₃₅ = 4.4, C₄₆ = 4.7.", "A polycrystal, by Hill's mean: bulk modulus 105 GPa, shear modulus 42.1 GPa, Young's modulus 111 GPa, Poisson's ratio 0.32."]}, "run_times": {"this_calculation": ["The learned potential PET-OMat, finite-difference Hessian to precondition DFT's relaxation, 9 runs (18 atoms): 13 to 19 s each on 4 vCPUs (AMD EPYC), summing to 2.5 min.", "VASP, optB88-vdW relaxation in a fixed cell for the elastic constants, 9 runs (18 atoms, 81 k-points, spin-polarised): from 3.9 min (2 steps) to 12 min (5 steps) on 32 vCPUs, summing to 70 min.", "Together these used 37 vCPU-hours."]}}